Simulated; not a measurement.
{"formula": "Y5Ga2Sn", "space_group": "I4/mcm", "property": "a calculation that gave no result", "of": {"calculation": "magnetocrystalline anisotropy", "settings": {"functional": "r2SCAN", "self-consistent": false}}, "method": {"name": "magnetocrystalline anisotropy, for the crystal as relaxed in r²SCAN", "program": "dft"}, "caution": "The crystal's structure or ground state is in some doubt; see the notes after the results.", "structure": {"cell": {"a": 7.867, "c": 13.812}, "sites": [["Y", "4c", 0, 0, 0], ["Y", "16l", 0.163, 0.663, 0.1428], ["Ga", "8h", 0.3701, 0.8701, 0], ["Sn", "4a", 0, 0, 0.25]], "relaxed_in": "r²SCAN", "starting_structure": "a calculated one from the Open Quantum Materials Database"}, "ground_state": {"method": "r²SCAN", "program": "dft", "energy_above_hull_meV_per_atom": 0, "magnetic_order": "ferromagnetic", "kind_of_order_is_decided_in_this_method": false}, "notes_on_the_results": {"notes": ["The anisotropy is not settled, since the spins' response to spin–orbit coupling could not be solved.", "The remaining notes are on the crystal's structure and ground state.", "The magnetic order is undecided, since the lowest states are too close to rank with confidence. DFT often gives a metal weak moments that the real one lacks, so this one's may not be real."]}, "run_times": {"this_calculation": ["r²SCAN single point with force-theorem magnetic anisotropy, stopped by an error (16 atoms, 5×5×5 k-mesh, spin-polarised): 52 s on 16 vCPUs (AMD EPYC)."]}}